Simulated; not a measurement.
{"formula": "CsCeCdSe3", "space_group": "Cmcm", "property": "the gap in a hybrid made for molecules, with unscreened exchange at long range", "method": {"name": "a long-range corrected hybrid, starting from the crystal as relaxed in r²SCAN+rVV10", "program": "dft", "settings": {"hybrid": "CAM-B3LYP"}, "run_in": "CAM-B3LYP", "as_run": ["The DFT code calculated the crystal as relaxed in r²SCAN+rVV10, with no atom moved and in its magnetic order, in CAM-B3LYP, which has 19% exact exchange at short range and 65% at long range, with parameters fitted to molecules."], "in_general": "CAM-B3LYP (Yanai et al., 2004) and LC-ωPBE (Vydrov and Scuseria, 2006) lack a crystal's screening. Spin–orbit coupling and zero-point motion are left out. Allowing for those, in our tests CAM-B3LYP's gaps were 1 to 3 eV too wide in semiconductors and main-group oxides, and LC-ωPBE's 4 to 5, reaching 5 and 7 with partly filled d shells. CAM-B3LYP was within about 1 eV in alkali halides and alkaline-earth fluorides. The DFT code gives the levels and the moments. Our own scripts find the band edges, taking levels between the k-mesh's points from a like hybrid of shorter range."}, "notes": ["The DFT code calculated the crystal as relaxed in r²SCAN+rVV10, with no atom moved and in its magnetic order, in CAM-B3LYP, which has 19% exact exchange at short range and 65% at long range, with parameters fitted to molecules."], "structure": {"cell": {"a": 4.396, "b": 15.705, "c": 11.422}, "sites": [["Cs", "4c", 0, 0.2573, 0.25], ["Ce", "4a", 0, 0, 0], ["Cd", "4c", 0, 0.5404, 0.25], ["Se", "4c", 0, 0.9396, 0.25], ["Se", "8f", 0, 0.3761, 0.5527]], "relaxed_in": "r²SCAN+rVV10", "starting_structure": "a measured one from the Crystallography Open Database"}, "values": {"band_gap_by_CAM-B3LYP_in_eV": 5.71}, "notes_on_the_results": {"notes": ["Band gap (CAM-B3LYP): 5.71 eV, direct. That is in the zone of the magnetic cell, which is twice as large as the crystal's primitive cell and folds its bands. r²SCAN+rVV10's own gap is 1.09 eV, and direct.", "Moments in CAM-B3LYP: Ce 0.99 (1.02 before) μB, with a net moment of 0.00 μB per formula unit."]}, "run_times": {"this_calculation": ["CAM-B3LYP single point, 2 runs (24 atoms, 12 k-points, spin-polarised): 19 to 29 min each on 32 vCPUs (AMD EPYC).", "The DFT code, double-range-separated hybrid single point with band energies, 2 runs (24 atoms, 12 k-points, bands at 6 k-points, spin-polarised): 18 to 28 min each on 32 vCPUs (Intel Xeon).", "PBEsol+U single point, 2 runs (24 atoms, 4 k-points, spin-polarised): 23 to 47 s each on 4 vCPUs.", "PBEsol+U search for the lowest filling of the orbitals (24 atoms, 4 k-points, spin-polarised, light settings): 2.2 min on 4 vCPUs (Intel Xeon).", "Together these used 51 vCPU-hours."]}}